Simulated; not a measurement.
{"formula": "Zr5RhSb3", "space_group": "P6_3/mcm", "property": "relaxed structure and formation energy", "method": {"name": "r²SCAN", "program": "dft", "known_error": "On compounds other than oxides and halides in our tests, it missed measured formation enthalpies by 0.06 eV per atom and volumes by 1.6% on average. Its competing phases and elements may have used any of our builds. Put on one zero, their energies agreed within 0.13 meV per atom in nine of ten, but about one magnetic run in fifty ended in another state."}, "notes": ["A learned potential took the relaxation's first steps, and DFT finished it. No distortion of lower symmetry was looked for, except any that an order of spins or orbitals brings, so the crystal may be unstable against one.", "The values with spin–orbit coupling rest on a further run, with no atom moved. All the others leave it out.", "The hull is built from a list of measured and predicted phases of these elements, in the same method. Most of those were relaxed by a learned potential and then loosely by DFT, which in a few left the potential's cell as it was.", "In our tests the cohesive energies of 22 transition metals missed by 0.4 eV per atom on average, and a compound carries its elements' errors in proportion.", "The states at the Fermi level are averaged over about 0.1 eV.", "A label such as Zr1 counts that element's sites, in the structure's order.", "The formation energy is relative to ω-Zr (lower in r²SCAN than its usual form), fcc Rh and rhombohedral Sb.", "Our list of phases has no other structure of this formula, so none was compared."], "structure": {"cell": {"a": 8.686, "c": 5.833}, "sites": [["Zr", "4d", "1/3", "2/3", 0], ["Zr", "6g", 0.2611, 0, 0.25], ["Rh", "2b", 0, 0, 0], ["Sb", "6g", 0.6107, 0, 0.25]], "relaxed_in": "r²SCAN", "before_relaxation": {"source": "a guess, made by putting other elements into another crystal's structure, and relaxing or resizing it with learned potentials", "space_group": "P6_3/mcm", "cell": {"a": 8.67, "c": 5.833}, "sites": [["Zr", "4d", "1/3", "2/3", 0], ["Zr", "6g", 0.2631, 0, 0.25], ["Rh", "2b", 0, 0, 0], ["Sb", "6g", 0.6121, 0, 0.25]]}}, "values": {"formation_energy_eV_per_atom": -0.828, "energy_above_hull_meV_per_atom": 47, "cohesive_energy_eV_per_atom": 5.44, "band_gap_eV": 0.0, "states_at_fermi_level_per_eV_per_atom": 0.87, "unenhanced_sommerfeld_coefficient_mJ_per_K2_per_mol_of_atoms": 2.05, "density_g_per_cm3": 8.05, "volume_Å3_per_atom": 21.18, "magnetic_order": "none", "formation_energy_with_spin_orbit_eV_per_atom": -0.827, "band_gap_with_spin_orbit_eV": 0.0, "states_at_fermi_level_with_spin_orbit_per_eV_per_atom": 0.87, "dimensions_of_bonding": 3, "is_polar": false, "nearest_neighbours_Å": {"Zr–Rh": 2.7, "Zr–Zr": 2.92, "Zr–Sb": 2.98}, "neighbours": {"Zr1": "8 Zr (2 at 2.92 and 6 at 3.57 Å) and 6 Sb at 3.06 Å", "Zr2": "2 Rh at 2.70 Å (65° apart), 5 Sb (2 at 2.98, 1 at 3.04 and 2 at 3.12 Å) and 8 Zr (4 at 3.57 and 4 at 3.69 Å)", "Rh": "6 Zr at 2.70 Å and 2 Rh at 2.92 Å", "Sb": "9 Zr at 2.98 to 3.12 Å and 2 Sb at 3.49 Å"}, "shortest_distances_of_other_pairs_Å": {"Rh–Sb": 3.68}, "lowest_mixture_of_other_formulas": [{"formula": "Zr2Sb", "space_group": "I4/mmm", "share_of_atoms": 0.667, "formation_energy_eV_per_atom": -0.745, "structure_is_from": "the Materials Project"}, {"formula": "ZrRhSb", "space_group": "F-43m", "share_of_atoms": 0.333, "formation_energy_eV_per_atom": -1.138, "structure_is_from": "the Materials Project"}], "energy_above_that_mixture_meV_per_atom": 47}, "notes_on_the_results": {"notes": ["The relaxed crystal is itself among the listed phases, one built by analogy with a form of Zr₅CoSb₃.", "No lower state came from starting with parallel or opposed spins."]}, "run_times": {"relaxation_and_ground_state": ["The learned potential PET-MAD, first guess at the structure, which DFT may not use (18 atoms): 11 s on 4 vCPUs (Intel Xeon).", "r²SCAN single point, 9 runs (18 atoms): from 31 s (96 k-points, light settings) to 64 s (96 k-points, spin-polarised, light settings) on 4 vCPUs (Intel Xeon), summing to 6.2 min.", "r²SCAN single point, 8 runs (18 atoms): from 14 s to 43 s (both of those: 96 k-points, spin-polarised, light settings) on 16 vCPUs, summing to 2.8 min.", "r²SCAN relaxation (18 atoms, 175 k-points, 5 steps): 12 s on 16 vCPUs (Intel Xeon).", "r²SCAN single point with band energies (18 atoms, 175 k-points, bands at 78 k-points): 12 s on 16 vCPUs (AMD EPYC).", "r²SCAN single point with density of states (18 atoms, 80 k-points, 640-point k-mesh for the density of states): 15 s on 16 vCPUs (Intel Xeon).", "r²SCAN+SOC single point with density of states (18 atoms, 80 k-points, 640-point k-mesh for the density of states): 74 s on 16 vCPUs (Intel Xeon).", "Together these used 1.7 vCPU-hours."]}}